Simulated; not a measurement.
{"formula": "KGe2VCl8", "space_group": "P-1", "property": "electric field gradients and quadrupole couplings", "method": {"name": "r²SCAN+U+rVV10 (U = 1 eV on V)", "program": "dft", "known_error": "In our tests on 74 crystals, none a known magnet or with a U, 83 quadrupole couplings lay typically 10% from the measured ones, but small ones can be far off, and in four salts with nearly degenerate d orbitals Fe's Mössbauer splittings were mostly 1.6 to 3 times too large."}, "notes": ["The gradients are for atoms at rest. Vzz is the tensor's principal value of largest size. A coupling is the size of eQVzz/h, for the isotope's tabulated quadrupole moment Q (Stone, IAEA, INDC(NDS)-0833, 2021). A site's number counts its element's sites in the structure's order.", "The gradients are those of the magnetic state, whose order, uneven filling of the orbitals or slight distortion can give a site a gradient or an asymmetry that the structure's symmetry forbids. Where it makes a site's atoms differ, the largest is given. An NQR line leaves out the hyperfine field of that order, which would split it.", "The remaining notes are on the crystal's structure and ground state.", "In our tests on five chlorides and bromides, the gap in r²SCAN with a U was up to 1.5 eV too narrow.", "r²SCAN+U+rVV10 can choose the wrong magnetic order, or give one to a crystal that really has none."], "caution": "Some of these results are doubtful; see the notes after them.", "structure": {"cell": {"a": 6.398, "b": 6.88, "c": 8.07, "alpha": 90.82, "beta": 90.56, "gamma": 121.03}, "sites": [["K", "1a", 0, 0, 0], ["Ge", "2i", 0.3302, 0.6652, 0.6662], ["V", "1b", 0, 0, 0.5], ["Cl", "2i", 0.0624, 0.7616, 0.319], ["Cl", "2i", 0.263, 0.325, 0.3296], ["Cl", "2i", 0.3401, 0.6819, 0.9442], ["Cl", "2i", 0.3337, 0.0682, 0.6685]], "relaxed_in": "r²SCAN+U+rVV10 (U = 1 eV on V)", "starting_structure": "a calculated one from the Alexandria database"}, "values": {"sites": {"K": {"Vzz_1e21_V_per_m2": -1.13, "asymmetry": 0.16, "isotope": "39K", "quadrupole_coupling_size_MHz": 1.65, "highest_NQR_line_MHz": 0.829}, "Ge": {"Vzz_1e21_V_per_m2": -17.3, "asymmetry": 0.19, "isotope": "73Ge", "quadrupole_coupling_size_MHz": 82.0, "highest_NQR_line_MHz": 13.6}, "V": {"Vzz_1e21_V_per_m2": -7.71, "asymmetry": 0.19, "isotope": "51V", "quadrupole_coupling_size_MHz": 9.69, "highest_NQR_line_MHz": 2.07}, "Cl1": {"Vzz_1e21_V_per_m2": 7.01, "asymmetry": 0.77, "Vzz_axis": "at 23° to its shortest bond (to V)", "isotope": "35Cl", "quadrupole_coupling_size_MHz": 13.8, "highest_NQR_line_MHz": 7.58}, "Cl2": {"Vzz_1e21_V_per_m2": -8.45, "asymmetry": 0.74, "Vzz_axis": "at 88° to its shortest bond (to V)", "isotope": "35Cl", "quadrupole_coupling_size_MHz": 16.7, "highest_NQR_line_MHz": 9.08}, "Cl3": {"Vzz_1e21_V_per_m2": 14.6, "asymmetry": 0.03, "Vzz_axis": "along c (towards a neighbouring Ge)", "isotope": "35Cl", "quadrupole_coupling_size_MHz": 28.9, "highest_NQR_line_MHz": 14.4}, "Cl4": {"Vzz_1e21_V_per_m2": 7.02, "asymmetry": 0.95, "Vzz_axis": "at 19° to its shortest bond (to V)", "isotope": "35Cl", "quadrupole_coupling_size_MHz": 13.9, "highest_NQR_line_MHz": 7.9}}}, "ground_state": {"method": "r²SCAN+U+rVV10", "program": "dft", "energy_above_hull_meV_per_atom": 57, "magnetic_order": "ferromagnetic", "kind_of_order_is_decided_in_this_method": false}, "notes_on_the_results": {"notes": ["By Löwdin's projections, Cl2's p orbital along the axis of Vzz holds 1.92 electrons, and the two across it 1.76 each on average; Cl3's p orbital along the axis of Vzz holds 1.59 electrons, and the two across it 1.91 each on average; Cl4's p orbital along the axis of Vzz holds 1.73 electrons, and the two across it 1.86 each on average. These counts move charge from anions to cations, so they compare only between sites with like neighbours, and to about 0.03 electron. In our tests such counts followed large changes of a gradient, but not always those of about 10%.", "Where the asymmetry is near 1, Vzz's sign and axis say little.", "The remaining notes are on the crystal's structure and ground state.", "The crystal's relaxation moved far from the starting structure.", "The crystal's strongest bonds, judged by their lengths, formed layers before its relaxation, and now form a three-dimensional network.", "The magnetic order is undecided, since the lowest states are too close to rank with confidence.", "The gap depends on the order: in r²SCAN+U+rVV10 and on the same k-points, another state, with opposed spins and no net moment, has a gap that is 0.24 eV wider.", "The electrons with a U may settle in several states, and this is the lowest that a search found in this cell."]}, "run_times": {"this_property": ["r²SCAN+U+rVV10 single point with electric field gradients (12 atoms, 144 k-points, spin-polarised): 34 s on 16 vCPUs (Intel Xeon).", "r²SCAN+U+rVV10 single point (12 atoms, 144 k-points, spin-polarised): 73 s on 16 vCPUs (Intel Xeon).", "Together these used 29 vCPU-minutes."]}}